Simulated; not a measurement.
{"formula": "Na3PS4", "space_group": "I-43m", "property": "elastic stiffness", "method": {"name": "r²SCAN, from the stresses under strains of about 1% with the atoms relaxed, at 0 K", "program": "dft", "known_error": "In our tests of r²SCAN on semiconductors and insulators without moments, the bulk modulus was typically 6% from the measured one (167 crystals), and the shear modulus 4%, mostly too high (57)."}, "notes": ["The constants are the independent ones, in Voigt's notation.", "The first three moduli are a polycrystal's, as Hill's means of Reuss's and Voigt's bounds, and they give the sound speeds and the Debye temperature. The hydrostatic bulk modulus is a single crystal's, in the limit of zero pressure. The minimum conductivity is Cahill's estimate of what vibrations alone would carry in the same solid fully disordered, at high temperature, and isn't the crystal's.", "An elastically stable crystal can still have unstable vibrations.", "The remaining notes are on the crystal's structure and ground state.", "The gap in r²SCAN is typically 20 to 30% too narrow, by our tests."], "caution": "Some of these results are doubtful; see the notes after them.", "structure": {"cell": {"a": 6.977}, "sites": [["Na", "6b", 0, 0.5, 0.5], ["P", "2a", 0, 0, 0], ["S", "8c", 0.1705, 0.1705, 0.1705]], "relaxed_in": "r²SCAN", "starting_structure": "a calculated one from the Open Quantum Materials Database"}, "values": {"bulk_modulus_GPa": 26.7, "shear_modulus_GPa": 5.2, "young_modulus_GPa": 14.5, "poisson_ratio": 0.41, "elastically_stable": true, "elastic_constants_GPa": {"C11": 51.3, "C12": 14.5, "C44": 1.3}, "density_g_per_cm3": 2.23, "hydrostatic_bulk_modulus_GPa": 26.7, "bulk_modulus_bounds_GPa": [26.7, 26.7], "shear_modulus_bounds_GPa": [2.2, 8.1], "universal_anisotropy_index": 14, "bulk_over_shear_modulus": 5.19, "young_moduli_along_x_y_z_GPa": [44.9, 44.9, 44.9], "linear_compressibilities_along_x_y_z_per_TPa": [12.5, 12.5, 12.5], "longitudinal_sound_speed_km_per_s": 3.88, "transverse_sound_speed_km_per_s": 1.52, "mean_sound_speed_km_per_s": 1.72, "debye_temperature_K": 185, "minimum_lattice_thermal_conductivity_W_per_m_K": 0.5}, "measured": ["Measured: density 2.2 g/cm³ (cubic, approximate value)."], "ground_state": {"method": "r²SCAN", "program": "dft", "energy_above_hull_meV_per_atom": 6, "magnetic_order": "none"}, "notes_on_the_results": {"notes": ["The crystal is so anisotropic that its polycrystal's shear modulus, and what follows from that, is only a rough guide.", "Its softest strain costs so little that a small error could make it unstable, so the shear modulus, and all that follows from that, is rough.", "The remaining notes are on the crystal's structure and ground state.", "The crystal lies 6 meV per atom above another structure of this formula, a measured one (COD 7229732) in space group P-42_1c."]}, "run_times": {"this_property": ["r²SCAN relaxation in a fixed cell for the elastic constants, 3 runs (8 atoms, 5×5×5 k-mesh): from 8 s (2 steps) to 28 s (6 steps) on 4 vCPUs (AMD EPYC), summing to 59 s."]}}